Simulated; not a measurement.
{"material": "amorphous Zn₅₈Ga₃₃In₉ oxide", "family": "amorphous oxide semiconductors", "design": {"base": "Zn", "second": "In", "second_percent": 9, "third": "Ga", "third_percent": 33, "fourth": null, "fourth_percent": 0}, "nominal_atomic_percent": {"Ga": 14.93, "In": 4.07, "O": 54.75, "Zn": 26.24}, "method": "One cell of this glass, which learned potentials quenched from the melt and DFT then relaxed. One cell's values scatter about the glass's. Springs kept the hot anions from pairing. So fast a quench leaves more disorder than a real glass has, and the composition may really crystallise or unmix. VASP then calculated the cells in r²SCAN+rVV10 at one k-point, without spin. A cell counts as relaxed if no force is over 0.15 eV/Å. A learned potential proposes how the ions follow a strain or a field, and directions in which it slides are pinned. That can leave one cell's modulus a fifth too high. The moduli are Voigt's averages, an upper bound. Neighbours are counted within 1.32 times the cation's usual distance to its three nearest anions, and their means are over the cations. The mean bond length averages each kind of bond's median. The formation energy is from the elements' crystals and molecules, whose runs had their own cutoff and k-meshes, with no correction. The electrons' responses are plain r²SCAN's. ε∞ is from our DFT code, by perturbation theory on a 3×3×3 mesh, with the cells as VASP had relaxed them. The ions' part of κ is VASP's, with Born charges from a finite field at one k-point. The spectrum is VASP's, of independent electrons on a 3×3×3 mesh, with the empty bands raised by HSE06's shift. Tauc's line is fitted where α is 30,000 to 200,000 per cm, and no gap is given where it ends well below the cells' lowest transitions. The index is at 633 nm, from our DFT code's ε∞, with that spectrum's dispersion.", "check_against_measurements": {"summary": "Against measurements on dense films and bulk glasses of oxides and oxynitrides, this method's mean error, and its root-mean-square error in a change, were: density 1% low and 5% (45 cases); Young's modulus 18% low and 21% (29 cases); index 1% high and 3% (34 cases); dielectric constant κ 3% low and 37% (76 cases); Tauc gap 13% low and 23% (31 cases, and 1 with no value). Over amorphous materials of all sorts, they were 1% high and 2% for 50 bond lengths, and 1% high and 13% for 53 coordination numbers. No formation energy or thermal conductivity was compared. Those cases had ε∞ from VASP's finite field at one k-point, so the index and κ with our DFT code's ε∞ haven't been compared with measurements.", "properties": {"density": {"bar": "met", "least_change_taken_as_resolved": "12%"}, "Young's modulus": {"bar": "missed, with an error in a change of 21% (23% among films), against a bar of 11% and 64% for predicting no change", "least_change_taken_as_resolved": "26%"}, "refractive index": {"bar": "missed, with an error in a change of 4.1% among films, against a bar of 3.5% and 19% for predicting no change", "least_change_taken_as_resolved": "7%"}, "dielectric constant κ": {"bar": "missed, with an error in a change of 37% (45% among films), against a bar of 15% and 90% for predicting no change", "least_change_taken_as_resolved": "57%"}, "mean bond length": {"bar": "missed, with an error in a change of 2.7% among films, against a bar of 2% and 22% for predicting no change", "least_change_taken_as_resolved": "4%"}, "mean coordination number": {"bar": "missed, with an error in a change of 13% (15% among films), against a bar of 10% and 69% for predicting no change", "least_change_taken_as_resolved": "17%"}}}, "atoms_in_the_cell": {"Ga": 16, "In": 4, "O": 57, "Zn": 27}, "density_g_per_cm3": 5.508, "youngs_modulus_gpa": 91.298, "mean_coordination": 4.383, "mean_bond_length_angstrom": 1.966, "formation_energy_ev_per_atom": -1.729, "static_dielectric_constant": 11.496, "refractive_index": 2.046, "bulk_modulus_gpa": 79.983, "shear_modulus_gpa": 34.853, "electronic_dielectric_constant": 3.981, "hse06_gap_between_levels_at_gamma_ev": 2.548, "failures": [], "structure_from_the_learned_potential": {"cubic_cell_side_angstrom": 10.954, "positions_angstrom": {"Ga": [[3.152, 8.916, 10.763], [0.666, 6.427, 8.691], [7.64, 0.237, 3.783], [7.938, 8.194, 6.439], [7.789, 8.884, 9.84], [4.905, 1.572, 3.76], [3.31, 0.53, 8.773], [10.407, 9.864, 4.649], [1.329, 0.156, 0.747], [7.724, 3.119, 7.083], [5.702, 9.555, 5.339], [6.939, 5.772, 2.174], [5.243, 8.949, 8.246], [4.99, 3.443, 8.578], [0.118, 7.276, 5.822], [7.608, 3.335, 3.855]], "In": [[1.925, 1.234, 5.856], [5.446, 5.933, 6.764], [3.141, 7.786, 5.043], [0.869, 8.071, 2.635]], "O": [[4.834, 0.681, 2.158], [7.288, 10.547, 10.511], [3.807, 5.578, 5.514], [8.296, 4.766, 2.964], [2.055, 5.261, 8.209], [8.167, 5.514, 10.055], [2.371, 10.807, 7.322], [5.789, 3.235, 3.831], [9.822, 10.907, 8.403], [4.959, 10.737, 8.775], [9.964, 9.167, 2.912], [5.416, 6.269, 3.029], [7.427, 6.406, 6.67], [0.222, 5.57, 4.95], [2.685, 7.157, 3.132], [6.08, 0.45, 4.745], [1.144, 3.212, 6.357], [4.576, 9.06, 1.054], [1.942, 9.612, 1.622], [1.838, 7.346, 6.628], [9.011, 2.73, 10.903], [0.91, 8.19, 9.131], [7.545, 10.154, 2.287], [5.904, 2.654, 9.936], [8.655, 3.183, 5.414], [4.946, 5.356, 8.83], [3.184, 1.862, 4.369], [2.808, 4.498, 10.778], [4.814, 8.078, 6.558], [10.906, 3.071, 3.057], [7.139, 8.556, 4.694], [9.386, 8.647, 10.8], [4.094, 9.526, 4.393], [0.009, 6.298, 1.864], [0.42, 0.547, 4.656], [0.964, 8.664, 4.656], [8.644, 8.209, 8.306], [1.981, 1.726, 1.333], [7.52, 1.5, 7.805], [2.425, 10.646, 10.216], [9.131, 4.0, 7.899], [6.203, 7.99, 9.571], [0.476, 2.61, 9.56], [3.429, 2.381, 8.456], [7.911, 7.164, 1.558], [10.931, 5.655, 10.243], [5.993, 3.795, 7.025], [10.404, 6.232, 7.336], [2.88, 7.097, 0.294], [10.459, 0.488, 0.662], [8.901, 0.06, 5.124], [8.362, 1.815, 3.042], [6.764, 9.649, 7.017], [3.175, 4.139, 2.571], [9.681, 8.502, 5.806], [6.065, 4.88, 0.729], [3.597, 8.324, 9.004]], "Zn": [[8.407, 0.005, 7.057], [1.676, 3.33, 8.253], [2.033, 5.102, 6.14], [1.815, 2.923, 10.89], [8.041, 8.336, 3.046], [6.503, 0.885, 9.3], [7.346, 3.655, 10.73], [3.682, 10.107, 2.585], [9.946, 4.042, 9.716], [9.899, 1.253, 9.751], [4.177, 7.285, 1.934], [10.399, 4.982, 3.213], [4.41, 4.776, 3.857], [9.822, 2.205, 1.639], [10.289, 9.179, 8.966], [9.995, 1.893, 4.506], [1.492, 5.719, 0.718], [2.129, 8.915, 7.794], [6.317, 6.155, 10.098], [9.232, 10.024, 1.217], [10.303, 4.358, 6.336], [8.603, 6.083, 8.213], [4.281, 4.256, 1.059], [3.316, 6.179, 9.515], [1.961, 2.717, 3.009], [9.468, 6.692, 0.38], [6.014, 10.467, 1.063]]}}, "structure_relaxed_by_dft": {"cubic_cell_side_angstrom": 10.863, "positions_angstrom": {"Ga": [[3.106, 8.83, 10.654], [0.605, 6.3, 8.701], [7.582, 0.202, 3.799], [7.895, 8.144, 6.394], [7.76, 8.777, 9.813], [4.885, 1.641, 3.741], [3.233, 0.507, 8.665], [10.361, 9.803, 4.618], [1.293, 0.215, 0.683], [7.636, 3.081, 7.042], [5.624, 9.483, 5.294], [6.911, 5.72, 2.132], [5.22, 8.895, 8.192], [4.817, 3.421, 8.505], [0.136, 7.201, 5.774], [7.567, 3.316, 3.812]], "In": [[1.932, 1.226, 5.814], [5.382, 5.877, 6.683], [3.119, 7.709, 4.936], [0.871, 8.046, 2.556]], "O": [[4.803, 0.885, 2.053], [7.322, 10.496, 10.435], [3.773, 5.524, 5.415], [8.282, 4.739, 2.93], [1.983, 5.14, 8.155], [7.933, 5.392, 9.917], [2.382, 10.635, 7.18], [5.742, 3.305, 3.775], [9.84, 10.793, 8.269], [4.91, 10.682, 8.733], [9.879, 9.108, 2.893], [5.492, 6.371, 3.092], [7.355, 6.354, 6.563], [0.232, 5.516, 4.882], [2.708, 7.02, 3.005], [6.001, 0.488, 4.736], [1.08, 3.161, 6.239], [4.555, 9.125, 1.017], [1.928, 9.581, 1.583], [1.867, 7.226, 6.541], [8.782, 2.632, 10.808], [0.953, 8.061, 9.12], [7.446, 10.06, 2.28], [5.572, 2.646, 10.02], [8.58, 3.145, 5.379], [4.843, 5.324, 8.713], [3.155, 1.873, 4.313], [2.887, 4.369, 10.7], [4.774, 8.043, 6.456], [10.803, 3.048, 2.997], [7.139, 8.595, 4.652], [9.386, 8.576, 10.733], [4.076, 9.432, 4.233], [0.194, 6.206, 1.853], [0.48, 0.549, 4.541], [1.018, 8.579, 4.579], [8.583, 8.131, 8.251], [1.999, 1.779, 1.254], [7.567, 1.526, 7.948], [2.334, 10.545, 10.075], [9.04, 3.981, 7.81], [6.151, 7.938, 9.545], [0.346, 2.533, 9.478], [3.306, 2.329, 8.224], [7.922, 7.088, 1.491], [10.705, 5.512, 10.164], [5.893, 3.705, 6.977], [10.305, 6.192, 7.271], [2.997, 7.02, 0.343], [10.338, 0.515, 0.653], [8.863, 0.116, 5.131], [8.267, 1.782, 3.005], [6.708, 9.597, 6.988], [3.159, 4.118, 2.448], [9.644, 8.463, 5.777], [5.938, 4.804, 0.808], [3.593, 8.252, 8.916]], "Zn": [[8.338, 0.008, 7.054], [1.512, 3.237, 8.158], [2.019, 5.043, 6.095], [1.567, 3.075, 10.806], [7.98, 8.24, 2.999], [6.384, 0.926, 9.316], [7.18, 3.636, 10.64], [3.637, 10.197, 2.506], [9.718, 3.961, 9.651], [9.647, 1.198, 9.64], [4.336, 7.391, 1.933], [10.31, 4.965, 3.154], [4.398, 4.839, 3.711], [9.686, 2.19, 1.606], [10.263, 9.083, 8.898], [9.94, 1.883, 4.475], [2.129, 5.57, 1.471], [2.132, 8.763, 7.713], [6.13, 6.101, 10.067], [9.124, 9.978, 1.208], [10.188, 4.339, 6.255], [8.498, 6.02, 8.154], [4.341, 3.604, 0.882], [3.202, 6.008, 9.538], [1.91, 2.677, 2.979], [9.552, 6.625, 0.424], [5.99, 10.485, 1.038]]}}, "run_times": ["r²SCAN response to a field in our DFT code, 4 runs (95 to 104 atoms): 25 to 34 s each on one H100."]}